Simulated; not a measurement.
{"material": "amorphous Nd₁O₁.₀₉N₀.₂₇ on GaN", "family": "amorphous insulators on GaN and silicon carbide", "design": {"channel": "GaN", "host": "Nd", "guest": null, "share": 0.4, "nitrogen": 0.2}, "what": "one cell of amorphous Nd₁O₁.₀₉N₀.₂₇", "formula": "Nd41N11O45", "method": "Quenched from the melt with the learned potential PET-MAD, which also gave the vibrations, and relaxed with its cell in r²SCAN (our DFT code). The gap with vibrations is from one snapshot, so its difference from the gap at rest is noisy. A gap is at Γ. It passes over one filled level for every 20 anions, and up to as many empty ones that are spread over fewer than ten atoms. The optical permittivity is from r²SCAN in VASP.", "check_against_measurements": {"summary": "Barriers for holes were compared with 18 photoemission values from three groups, mostly of simple oxides on GaN. A change of insulator within one group's values was 0.63 eV off, against 1.03 eV for predicting no change, but among the metal oxides alone it was hardly better than predicting no change. Barriers for electrons failed the same check (1.6 eV off, no better than no change), and oxynitrides, the interface's own dipole and the other properties are unchecked.", "properties": {"barrier for holes": {"bar": "missed, with an error in a change of 0.63 eV, where 0.5 was allowed and predicting no change gives 1.03", "least_change_taken_as_resolved": "0.65 eV"}}, "failed": {"barrier for electrons": "an error in a change of 1.63 eV, against a bar of 0.50 and 1.60 for predicting no change"}}, "known_limit": "Against 12 measured cases on GaN and SiC, ten of this method's conduction edges were within about 0.8 eV, as often high as low. MgO's was about 3 eV too low, and that of an oxide of Al and Ti 1.5 eV too high. So a change in the barrier for electrons between insulators was no better than predicting none. Where our DFT code holds a lanthanide's 4f shell in the core, it uses pslibrary's PAW files with an added f projector. That projector was set by agreement with VASP, so a repeat in VASP isn't wholly independent.", "caveats": ["The learned potential treated Nd as La. DFT has Nd with its 4f shell in the core, so the edges leave out any 4f levels.", "By our own rule, a cell is partly crystallised if its cations' strongest Bragg peak is over half a perfect crystal's. Glassy ones have 0.15 to 0.4 of it, and some lie between.", "The hybrid's gaps of these glasses can miss those of real films by about 2 eV either way. Silica's is 9.9 eV against a measured 8.9 (Afanas'ev and Stesmans, 2000), and MgO's barriers on GaN are 2.3 eV for holes and 0.1 for electrons, against a measured 1.2 and 2.8 (Supardan and colleagues, 2019)."], "quench_ps": 14.4, "partly_crystallised": false, "density_g_cm3": 6.34, "optical_permittivity_zz": 4.591, "gap_ev": {"r2scan": 2.351, "hse06": 3.055, "dielectric_dependent_pbe0": 3.55, "dielectric_dependent_pbe0_with_vibrations": 3.407}, "cations": {"Nd": {"anions_around": 5.829, "median_bond_angstrom": 2.395}}, "largest_force_left_ev_angstrom": 0.037, "structure_from_learned_potential": {"lattice_angstrom": [[12.321, 0.0, 0.0], [0.0, 12.321, 0.0], [0.0, 0.0, 12.321]], "sites_fractional": [["O", 0.8765, 0.6939, 0.1014], ["Nd", 0.5021, 0.1644, 0.6184], ["N", 0.2254, 0.2166, 0.1811], ["O", 0.1287, 0.5089, 0.7105], ["Nd", 0.555, 0.8077, 0.5125], ["Nd", 0.7795, 0.3311, 0.4145], ["N", 0.8183, 0.5032, 0.364], ["Nd", 0.1986, 0.354, 0.035], ["O", 0.3009, 0.2446, 0.916], ["O", 0.1615, 0.7359, 0.2003], ["Nd", 0.3034, 0.6934, 0.3302], ["O", 0.8723, 0.7534, 0.864], ["Nd", 0.2643, 0.8268, 0.0612], ["O", 0.1373, 0.7335, 0.4503], ["N", 0.8896, 0.3911, 0.7798], ["Nd", 0.075, 0.3018, 0.2843], ["Nd", 0.7783, 0.8736, 0.3523], ["Nd", 0.732, 0.6102, 0.2248], ["N", 0.9813, 0.2373, 0.1448], ["Nd", 0.7397, 0.5964, 0.5288], ["O", 0.9566, 0.9667, 0.1674], ["O", 0.5515, 0.625, 0.5814], ["Nd", 0.8248, 0.1256, 0.1711], ["Nd", 0.0152, 0.0777, 0.5457], ["N", 0.4929, 0.9849, 0.9688], ["O", 0.4466, 0.0361, 0.2054], ["O", 0.7794, 0.7834, 0.5619], ["O", 0.3803, 0.0535, 0.6999], ["O", 0.0682, 0.4884, 0.9632], ["Nd", 0.852, 0.8696, 0.0294], ["Nd", 0.0909, 0.8772, 0.8068], ["O", 0.7961, 0.4626, 0.0689], ["Nd", 0.5517, 0.8756, 0.1176], ["N", 0.5864, 0.4936, 0.8906], ["N", 0.7042, 0.9677, 0.1955], ["N", 0.6984, 0.2347, 0.2699], ["O", 0.768, 0.9851, 0.8842], ["O", 0.2399, 0.9925, 0.9149], ["O", 0.0616, 0.7316, 0.6952], ["Nd", 0.4107, 0.8986, 0.8191], ["Nd", 0.2403, 0.5909, 0.8636], ["Nd", 0.4499, 0.4691, 0.5561], ["Nd", 0.7046, 0.3962, 0.7476], ["O", 0.3805, 0.5452, 0.7197], ["O", 0.9382, 0.5784, 0.5687], ["N", 0.9236, 0.9657, 0.6887], ["Nd", 0.2103, 0.1445, 0.7858], ["O", 0.7749, 0.2148, 0.004], ["Nd", 0.765, 0.8574, 0.7414], ["Nd", 0.9129, 0.1048, 0.8207], ["O", 0.0485, 0.199, 0.6909], ["O", 0.5657, 0.8355, 0.7125], ["O", 0.152, 0.0019, 0.6664], ["O", 0.3803, 0.8205, 0.4396], ["O", 0.6613, 0.7174, 0.3727], ["O", 0.6113, 0.2237, 0.7672], ["O", 0.642, 0.9661, 0.4529], ["Nd", 0.5805, 0.0876, 0.3247], ["Nd", 0.4753, 0.5964, 0.0567], ["O", 0.1376, 0.7334, 0.9556], ["O", 0.3996, 0.744, 0.1675], ["O", 0.6582, 0.4, 0.5557], ["Nd", 0.9244, 0.3457, 0.9819], ["O", 0.9256, 0.7377, 0.3456], ["O", 0.1603, 0.0138, 0.4246], ["Nd", 0.088, 0.0836, 0.0688], ["O", 0.7441, 0.5956, 0.7349], ["Nd", 0.2198, 0.6505, 0.6059], ["Nd", 0.9956, 0.574, 0.3824], ["O", 0.58, 0.5031, 0.1869], ["Nd", 0.0688, 0.8817, 0.2969], ["O", 0.9374, 0.9514, 0.4273], ["O", 0.2058, 0.9673, 0.1769], ["O", 0.3897, 0.721, 0.9101], ["Nd", 0.2926, 0.0868, 0.3061], ["N", 0.6387, 0.7126, 0.0461], ["Nd", 0.3773, 0.1171, 0.0429], ["O", 0.0832, 0.4822, 0.232], ["Nd", 0.9651, 0.799, 0.5468], ["O", 0.4103, 0.3125, 0.6594], ["O", 0.5175, 0.2428, 0.0088], ["O", 0.9896, 0.9783, 0.9357], ["O", 0.0659, 0.2049, 0.9197], ["Nd", 0.6452, 0.3471, 0.1111], ["Nd", 0.0177, 0.3707, 0.6399], ["Nd", 0.4415, 0.3646, 0.8579], ["Nd", 0.5321, 0.6459, 0.7741], ["O", 0.4227, 0.1063, 0.4537], ["Nd", 0.6324, 0.1126, 0.918], ["Nd", 0.9482, 0.5937, 0.765], ["O", 0.9684, 0.2801, 0.4622], ["O", 0.3159, 0.5574, 0.4626], ["Nd", 0.2908, 0.9484, 0.5559], ["Nd", 0.7532, 0.6074, 0.9492], ["O", 0.2871, 0.807, 0.6889], ["Nd", 0.0457, 0.6212, 0.0958], ["N", 0.3294, 0.477, 0.9781]]}, "structure_after_r2scan": {"lattice_angstrom": [[12.312, -0.079, 0.159], [-0.079, 12.027, 0.07], [0.159, 0.07, 12.01]], "sites_fractional": [["O", 0.8685, 0.6917, 0.108], ["Nd", 0.5052, 0.1626, 0.6151], ["N", 0.221, 0.2243, 0.1841], ["O", 0.1301, 0.5088, 0.7099], ["Nd", 0.5598, 0.8063, 0.5149], ["Nd", 0.7823, 0.328, 0.4156], ["N", 0.8219, 0.5029, 0.3618], ["Nd", 0.1927, 0.353, 0.0311], ["O", 0.2985, 0.2436, 0.9164], ["O", 0.1581, 0.735, 0.2016], ["Nd", 0.3008, 0.6974, 0.3327], ["O", 0.8803, 0.7489, 0.8694], ["Nd", 0.263, 0.8266, 0.0617], ["O", 0.1402, 0.742, 0.4497], ["N", 0.886, 0.3866, 0.7797], ["Nd", 0.0711, 0.3059, 0.2852], ["Nd", 0.7825, 0.8782, 0.3533], ["Nd", 0.7316, 0.605, 0.2275], ["N", 0.976, 0.2377, 0.1489], ["Nd", 0.7449, 0.5963, 0.5303], ["O", 0.9512, 0.9659, 0.173], ["O", 0.5593, 0.6217, 0.5851], ["Nd", 0.819, 0.1276, 0.1683], ["Nd", 0.0218, 0.0787, 0.5473], ["N", 0.4927, 0.9855, 0.9633], ["O", 0.4409, 0.0351, 0.2024], ["O", 0.7782, 0.786, 0.5635], ["O", 0.3792, 0.0537, 0.6968], ["O", 0.0618, 0.4919, 0.9597], ["Nd", 0.8472, 0.871, 0.0349], ["Nd", 0.0881, 0.8733, 0.8099], ["O", 0.7941, 0.4595, 0.0687], ["Nd", 0.5494, 0.8742, 0.1105], ["N", 0.5884, 0.4874, 0.8925], ["N", 0.702, 0.9607, 0.19], ["N", 0.6934, 0.2331, 0.2713], ["O", 0.7675, 0.9817, 0.8887], ["O", 0.2399, 0.9895, 0.918], ["O", 0.0605, 0.7309, 0.6936], ["Nd", 0.4102, 0.8978, 0.8155], ["Nd", 0.2423, 0.5936, 0.863], ["Nd", 0.4481, 0.4739, 0.5579], ["Nd", 0.7036, 0.3894, 0.7476], ["O", 0.3799, 0.5478, 0.721], ["O", 0.9407, 0.5752, 0.569], ["N", 0.9232, 0.9609, 0.6882], ["Nd", 0.208, 0.1421, 0.7886], ["O", 0.7735, 0.2129, 0.0015], ["Nd", 0.7653, 0.8481, 0.7494], ["Nd", 0.9125, 0.1021, 0.8211], ["O", 0.0537, 0.2, 0.693], ["O", 0.5663, 0.8366, 0.7132], ["O", 0.1511, 0.9989, 0.6693], ["O", 0.3864, 0.818, 0.445], ["O", 0.6689, 0.7167, 0.3744], ["O", 0.6367, 0.2019, 0.7481], ["O", 0.6438, 0.9688, 0.4529], ["Nd", 0.577, 0.0801, 0.3194], ["Nd", 0.4744, 0.5962, 0.0564], ["O", 0.1385, 0.7349, 0.9551], ["O", 0.4, 0.7431, 0.1663], ["O", 0.6684, 0.4004, 0.5562], ["Nd", 0.9234, 0.3458, 0.9819], ["O", 0.9279, 0.744, 0.3492], ["O", 0.1648, 0.0145, 0.4256], ["Nd", 0.0835, 0.0848, 0.0746], ["O", 0.7465, 0.6037, 0.7394], ["Nd", 0.2165, 0.6529, 0.6044], ["Nd", 0.995, 0.5787, 0.3801], ["O", 0.577, 0.5038, 0.1853], ["Nd", 0.0701, 0.8852, 0.3002], ["O", 0.9388, 0.9574, 0.4284], ["O", 0.2051, 0.9708, 0.1765], ["O", 0.3873, 0.7232, 0.9103], ["Nd", 0.2919, 0.0928, 0.3027], ["N", 0.6321, 0.7208, 0.0217], ["Nd", 0.3768, 0.1149, 0.0367], ["O", 0.0807, 0.486, 0.2276], ["Nd", 0.9623, 0.8034, 0.5499], ["O", 0.4239, 0.3157, 0.6658], ["O", 0.5176, 0.2433, 0.0012], ["O", 0.9899, 0.9807, 0.939], ["O", 0.0686, 0.2108, 0.9231], ["Nd", 0.6421, 0.3469, 0.1071], ["Nd", 0.0158, 0.3714, 0.6398], ["Nd", 0.436, 0.369, 0.8614], ["Nd", 0.535, 0.6457, 0.7772], ["O", 0.4225, 0.1077, 0.449], ["Nd", 0.6341, 0.111, 0.9143], ["Nd", 0.9511, 0.5918, 0.7676], ["O", 0.9681, 0.2757, 0.465], ["O", 0.3132, 0.5547, 0.4607], ["Nd", 0.2927, 0.9497, 0.5549], ["Nd", 0.7512, 0.6053, 0.9478], ["O", 0.286, 0.8048, 0.6921], ["Nd", 0.0406, 0.6257, 0.0933], ["N", 0.328, 0.4808, 0.9814]]}, "run_times": ["r²SCAN and HSE06 on the channel's crystal in our DFT code (4 atoms): 11 s on 16 vCPUs (Intel Xeon).", "melt, quench and vibrations of the glass with PET-MAD, 6 runs (97 atoms): 1,545 to 2,560 s each on 4 vCPUs (AMD EPYC).", "r²SCAN relaxation of the glass in our DFT code, 6 runs (97 atoms): 160 to 1,041 s each on 16 vCPUs (AMD EPYC, Intel Xeon).", "levels of the glass in our DFT code, once with HSE06 and twice with dielectric-dependent PBE0, 6 runs (97 atoms): 299 to 508 s each on 16 vCPUs (AMD EPYC).", "melt and quench of the insulator on the channel with PET-MAD, 10 runs (273 atoms): 1,044 to 17,045 s each on 16 vCPUs (AMD EPYC, Intel Xeon).", "r²SCAN relaxation of the stack in our DFT code, 10 runs (363 atoms): 685 to 1,256 s each on 16 vCPUs (AMD EPYC, Intel Xeon)."]}